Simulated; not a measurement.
{"formula": "MgNi3C", "space_group": "Pm-3m", "property": "sound speeds, the Debye temperature, and rough estimates of the thermal conductivity", "method": {"name": "Christoffel's equation for sound, starting from the crystal as relaxed in r²SCAN+rVV10", "program": "dft", "in_general": "The elastic constants, from strained cells in the ground state's own method, give the speeds and the Debye temperature. Cahill's model gives the conductivity of a glass, and Slack's formula a rough one for the crystal, with no scattering calculated and the anharmonicity guessed from Poisson's ratio. In our test on 51 measured crystals, with r²SCAN's elastic constants, Slack's was typically off by a factor of 2.6, either way. The ground state's own program gives the stresses. Our own scripts fit the elastic constants to them, and apply the published formulas."}, "structure": {"cell": {"a": 3.774}, "sites": [["Mg", "1a", 0, 0, 0], ["Ni", "3c", 0, 0.5, 0.5], ["C", "1b", 0.5, 0.5, 0.5]], "relaxed_in": "r²SCAN+rVV10", "starting_structure": "a calculated one from the Materials Project"}, "values": {"longitudinal_sound_speed_of_a_polycrystal_in_km/s": null, "shear_sound_speed_of_a_polycrystal_in_km/s": null, "Debye_mean_of_the_sound_speeds_in_km/s": null, "highest_sound_speed_in_any_direction_in_km/s": null, "lowest_sound_speed_in_any_direction_in_km/s": null, "acoustic_impedance_of_a_polycrystal_in_MRayl": null, "Debye_temperature_from_the_elastic_constants_in_K": null, "least_lattice_thermal_conductivity_at_300_K_by_Cahill's_model_in_W/(m_K)": null, "lattice_thermal_conductivity_at_300_K_by_Slack's_formula_in_W/(m_K)": null}, "notes_on_the_results": {"notes": ["Sound, from the elastic constants by the DFT code's r²SCAN+rVV10: not settled. A strained cell lies 0.9 meV per atom lower than it would if its stress were linear in the strain, so the stresses give no reliable elastic constants. That can happen where a strain lets an open shell's orbitals or spins settle into another state, or where the crystal is near an instability."]}, "run_times": {"this_calculation": ["r²SCAN+rVV10 relaxation in a fixed cell for the elastic constants, 3 runs (5 atoms, 18×18×18 k-mesh, spin-polarised, 1 step): 15 s to 3.2 min each on 16 vCPUs (AMD EPYC), summing to 4.6 min."]}}